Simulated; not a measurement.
{"material": "amorphous Er₂Ti₂O₇ on GaN", "family": "amorphous insulators on GaN and silicon carbide", "design": {"channel": "GaN", "host": "Ti", "guest": "Er", "share": 0.5, "nitrogen": 0}, "what": "one periodic stack of amorphous Er₂Ti₂O₇ and GaN(0001), with two interfaces", "formula": "Er20Ga120Ti20H18N120O79", "method": "Quenched from the melt with the learned potential PET-MAD, and partly relaxed in r²SCAN (our DFT code) with the channel's inner planes held. The barriers use this stack's line-up, HSE06 edges for the channel, and dielectric-dependent PBE0 edges for the vibrating glass. The channel is two mirrored halves, whose backs are capped with hydrogen and face each other across a gap.", "check_against_measurements": {"summary": "Barriers for holes were compared with 18 photoemission values from three groups, mostly of simple oxides on GaN. A change of insulator within one group's values was 0.63 eV off, against 1.03 eV for predicting no change, but among the metal oxides alone it was hardly better than predicting no change. Barriers for electrons failed the same check (1.6 eV off, no better than no change), and oxynitrides, the interface's own dipole and the other properties are unchecked.", "properties": {"barrier for holes": {"bar": "missed, with an error in a change of 0.63 eV, where 0.5 was allowed and predicting no change gives 1.03", "least_change_taken_as_resolved": "0.65 eV"}}, "failed": {"barrier for electrons": "an error in a change of 1.63 eV, against a bar of 0.50 and 1.60 for predicting no change"}}, "known_limit": "Against 12 measured cases on GaN and SiC, ten of this method's conduction edges were within about 0.8 eV, as often high as low. MgO's was about 3 eV too low, and that of an oxide of Al and Ti 1.5 eV too high. So a change in the barrier for electrons between insulators was no better than predicting none. Where our DFT code holds a lanthanide's 4f shell in the core, it uses pslibrary's PAW files with an added f projector. That projector was set by agreement with VASP, so a repeat in VASP isn't wholly independent.", "caveats": ["The learned potential treated Er as Y. DFT has Er with its 4f shell in the core, so the edges leave out any 4f levels.", "By our own rule, a cell is partly crystallised if its cations' strongest Bragg peak is over half a perfect crystal's. Glassy ones have 0.15 to 0.4 of it, and some lie between.", "The hybrid's gaps of these glasses can miss those of real films by about 2 eV either way. Silica's is 9.9 eV against a measured 8.9 (Afanas'ev and Stesmans, 2000), and MgO's barriers on GaN are 2.3 eV for holes and 0.1 for electrons, against a measured 1.2 and 2.8 (Supardan and colleagues, 2019)."], "against_photoemission": "This very pair wasn't compared. In the check's TiO₂ on GaN, the insulator's conduction edge over the channel's valence edge is 0.53 eV above one group's measured value, and the barrier for holes is 0.34 eV above one group's measured value. This design may miss by another amount.", "quench_ps": 13.8, "partly_crystallised": false, "strongest_bragg_peak_of_the_cations": 0.338, "barriers_ev": {"electrons": 1.273, "holes": 0.937}, "r2scan_gap_at_one_k_point_ev": 2.404, "largest_force_left_ev_angstrom": 0.267, "structure_from_learned_potential": {"lattice_angstrom": [[9.567, 5.524, 0.0], [-9.567, 5.524, 0.0], [0.0, 0.0, 46.659]], "sites_fractional": [["Ga", 0.9935, 0.4975, 0.5996], ["Ga", 0.1568, 0.8275, 0.6003], ["Ga", 0.9986, 0.0016, 0.6003], ["Ga", 0.1676, 0.3352, 0.6051], ["Ga", 0.327, 0.6641, 0.6016], ["Ga", 0.3303, 0.1641, 0.6007], ["Ga", 0.4967, 0.4981, 0.6008], ["Ga", 0.6635, 0.8313, 0.6013], ["Ga", 0.4943, 0.9968, 0.6027], ["Ga", 0.6609, 0.3307, 0.6007], ["Ga", 0.8243, 0.6629, 0.5979], ["Ga", 0.8299, 0.1632, 0.6041], ["N", 0.1614, 0.6636, 0.5869], ["N", 0.3269, 0.9939, 0.5878], ["N", 0.1651, 0.1685, 0.5884], ["N", 0.3298, 0.4987, 0.5881], ["N", 0.4965, 0.8321, 0.5885], ["N", 0.4956, 0.3315, 0.587], ["N", 0.6595, 0.6654, 0.5863], ["N", 0.8305, 0.9999, 0.5878], ["N", 0.6629, 0.1634, 0.5887], ["N", 0.8254, 0.4965, 0.586], ["N", 0.9939, 0.8327, 0.5868], ["N", 0.998, 0.3299, 0.5893], ["Ga", 0.1664, 0.6663, 0.5454], ["Ga", 0.3331, 0.9992, 0.5459], ["Ga", 0.1668, 0.1678, 0.5462], ["Ga", 0.3323, 0.4993, 0.5462], ["Ga", 0.4996, 0.8333, 0.5463], ["Ga", 0.4997, 0.3334, 0.5455], ["Ga", 0.6651, 0.6667, 0.545], ["Ga", 0.8328, 0.0004, 0.546], ["Ga", 0.6666, 0.1659, 0.5464], ["Ga", 0.8322, 0.499, 0.5448], ["Ga", 0.9998, 0.8339, 0.5451], ["Ga", 0.0001, 0.332, 0.5468], ["N", 0.0, 0.5, 0.532], ["N", 0.1667, 0.8333, 0.532], ["N", 0.0, 0.0, 0.532], ["N", 0.1667, 0.3333, 0.532], ["N", 0.3333, 0.6667, 0.532], ["N", 0.3333, 0.1667, 0.532], ["N", 0.5, 0.5, 0.532], ["N", 0.6667, 0.8333, 0.532], ["N", 0.5, 0.0, 0.532], ["N", 0.6667, 0.3333, 0.532], ["N", 0.8333, 0.6667, 0.532], ["N", 0.8333, 0.1667, 0.532], ["Ga", 0.0, 0.5, 0.49], ["Ga", 0.1667, 0.8333, 0.49], ["Ga", 0.0, 0.0, 0.49], ["Ga", 0.1667, 0.3333, 0.49], ["Ga", 0.3333, 0.6667, 0.49], ["Ga", 0.3333, 0.1667, 0.49], ["Ga", 0.5, 0.5, 0.49], ["Ga", 0.6667, 0.8333, 0.49], ["Ga", 0.5, 0.0, 0.49], ["Ga", 0.6667, 0.3333, 0.49], ["Ga", 0.8333, 0.6667, 0.49], ["Ga", 0.8333, 0.1667, 0.49], ["N", 0.1667, 0.6667, 0.4763], ["N", 0.3333, 1.0, 0.4763], ["N", 0.1667, 0.1667, 0.4763], ["N", 0.3333, 0.5, 0.4763], ["N", 0.5, 0.8333, 0.4763], ["N", 0.5, 0.3333, 0.4763], ["N", 0.6667, 0.6667, 0.4763], ["N", 0.8333, 1.0, 0.4763], ["N", 0.6667, 0.1667, 0.4763], ["N", 0.8333, 0.5, 0.4763], ["N", 0.0, 0.8333, 0.4763], ["N", 1.0, 0.3333, 0.4763], ["Ga", 0.1667, 0.6667, 0.4343], ["Ga", 0.3333, 1.0, 0.4343], ["Ga", 0.1667, 0.1667, 0.4343], ["Ga", 0.3333, 0.5, 0.4343], ["Ga", 0.5, 0.8333, 0.4343], ["Ga", 0.5, 0.3333, 0.4343], ["Ga", 0.6667, 0.6667, 0.4343], ["Ga", 0.8333, 1.0, 0.4343], ["Ga", 0.6667, 0.1667, 0.4343], ["Ga", 0.8333, 0.5, 0.4343], ["Ga", 0.0, 0.8333, 0.4343], ["Ga", 1.0, 0.3333, 0.4343], ["N", 0.0, 0.5, 0.4206], ["N", 0.1667, 0.8333, 0.4206], ["N", 0.0, 0.0, 0.4206], ["N", 0.1667, 0.3333, 0.4206], ["N", 0.3333, 0.6667, 0.4206], ["N", 0.3333, 0.1667, 0.4206], ["N", 0.5, 0.5, 0.4206], ["N", 0.6667, 0.8333, 0.4206], ["N", 0.5, 0.0, 0.4206], ["N", 0.6667, 0.3333, 0.4206], ["N", 0.8333, 0.6667, 0.4206], ["N", 0.8333, 0.1667, 0.4206], ["Ga", 0.0, 0.5, 0.3787], ["Ga", 0.1667, 0.8333, 0.3787], ["Ga", 0.0, 0.0, 0.3787], ["Ga", 0.1667, 0.3333, 0.3787], ["Ga", 0.3333, 0.6667, 0.3787], ["Ga", 0.3333, 0.1667, 0.3787], ["Ga", 0.5, 0.5, 0.3787], ["Ga", 0.6667, 0.8333, 0.3787], ["Ga", 0.5, 0.0, 0.3787], ["Ga", 0.6667, 0.3333, 0.3787], ["Ga", 0.8333, 0.6667, 0.3787], ["Ga", 0.8333, 0.1667, 0.3787], ["N", 0.1667, 0.6667, 0.365], ["N", 0.3333, 1.0, 0.365], ["N", 0.1667, 0.1667, 0.365], ["N", 0.3333, 0.5, 0.365], ["N", 0.5, 0.8333, 0.365], ["N", 0.5, 0.3333, 0.365], ["N", 0.6667, 0.6667, 0.365], ["N", 0.8333, 1.0, 0.365], ["N", 0.6667, 0.1667, 0.365], ["N", 0.8333, 0.5, 0.365], ["N", 0.0, 0.8333, 0.365], ["N", 1.0, 0.3333, 0.365], ["H", 0.3333, 1.0, 0.3431], ["H", 0.1667, 0.1667, 0.3431], ["H", 0.3333, 0.5, 0.3431], ["H", 0.5, 0.8333, 0.3431], ["H", 0.6667, 0.6667, 0.3431], ["H", 0.6667, 0.1667, 0.3431], ["H", 0.8333, 0.5, 0.3431], ["H", 0.0, 0.8333, 0.3431], ["H", 1.0, 0.3333, 0.3431], ["Ga", 0.0105, 0.5056, 0.9981], ["Ga", 0.1736, 0.8349, 0.0022], ["Ga", 0.0054, 0.9999, 0.9983], ["Ga", 0.1724, 0.3362, 0.9981], ["Ga", 0.3412, 0.6712, 0.9981], ["Ga", 0.3406, 0.1655, 0.0035], ["Ga", 0.5024, 0.4994, 0.0009], ["Ga", 0.6709, 0.8371, 0.9994], ["Ga", 0.506, 0.0029, 0.0014], ["Ga", 0.6709, 0.3328, 0.001], ["Ga", 0.8343, 0.6659, 0.9982], ["Ga", 0.843, 0.1695, 0.0015], ["N", 0.1737, 0.6674, 0.014], ["N", 0.3397, 0.9989, 0.0162], ["N", 0.1708, 0.1681, 0.0133], ["N", 0.3368, 0.503, 0.0128], ["N", 0.5046, 0.8356, 0.0137], ["N", 0.5062, 0.3344, 0.0152], ["N", 0.6697, 0.6696, 0.0132], ["N", 0.8398, 0.0012, 0.0134], ["N", 0.674, 0.1683, 0.0141], ["N", 0.8405, 0.5014, 0.0126], ["N", 0.002, 0.8315, 0.0126], ["N", 0.0076, 0.3384, 0.0132], ["Ga", 0.1678, 0.6661, 0.0555], ["Ga", 0.3342, 0.9996, 0.0569], ["Ga", 0.1664, 0.167, 0.0552], ["Ga", 0.3333, 0.5005, 0.055], ["Ga", 0.5002, 0.833, 0.0555], ["Ga", 0.5011, 0.3338, 0.0564], ["Ga", 0.6674, 0.6674, 0.0552], ["Ga", 0.8341, 0.9998, 0.0554], ["Ga", 0.6675, 0.167, 0.056], ["Ga", 0.8352, 0.5008, 0.0549], ["Ga", 0.9997, 0.833, 0.0551], ["Ga", 0.0017, 0.3349, 0.0552], ["N", 0.0, 0.5, 0.0694], ["N", 0.1667, 0.8333, 0.0694], ["N", 0.0, 0.0, 0.0694], ["N", 0.1667, 0.3333, 0.0694], ["N", 0.3333, 0.6667, 0.0694], ["N", 0.3333, 0.1667, 0.0694], ["N", 0.5, 0.5, 0.0694], ["N", 0.6667, 0.8333, 0.0694], ["N", 0.5, 0.0, 0.0694], ["N", 0.6667, 0.3333, 0.0694], ["N", 0.8333, 0.6667, 0.0694], ["N", 0.8333, 0.1667, 0.0694], ["Ga", 0.0, 0.5, 0.1113], ["Ga", 0.1667, 0.8333, 0.1113], ["Ga", 0.0, 0.0, 0.1113], ["Ga", 0.1667, 0.3333, 0.1113], ["Ga", 0.3333, 0.6667, 0.1113], ["Ga", 0.3333, 0.1667, 0.1113], ["Ga", 0.5, 0.5, 0.1113], ["Ga", 0.6667, 0.8333, 0.1113], ["Ga", 0.5, 0.0, 0.1113], ["Ga", 0.6667, 0.3333, 0.1113], ["Ga", 0.8333, 0.6667, 0.1113], ["Ga", 0.8333, 0.1667, 0.1113], ["N", 0.1667, 0.6667, 0.125], ["N", 0.3333, 1.0, 0.125], ["N", 0.1667, 0.1667, 0.125], ["N", 0.3333, 0.5, 0.125], ["N", 0.5, 0.8333, 0.125], ["N", 0.5, 0.3333, 0.125], ["N", 0.6667, 0.6667, 0.125], ["N", 0.8333, 1.0, 0.125], ["N", 0.6667, 0.1667, 0.125], ["N", 0.8333, 0.5, 0.125], ["N", 0.0, 0.8333, 0.125], ["N", 1.0, 0.3333, 0.125], ["Ga", 0.1667, 0.6667, 0.167], ["Ga", 0.3333, 1.0, 0.167], ["Ga", 0.1667, 0.1667, 0.167], ["Ga", 0.3333, 0.5, 0.167], ["Ga", 0.5, 0.8333, 0.167], ["Ga", 0.5, 0.3333, 0.167], ["Ga", 0.6667, 0.6667, 0.167], ["Ga", 0.8333, 1.0, 0.167], ["Ga", 0.6667, 0.1667, 0.167], ["Ga", 0.8333, 0.5, 0.167], ["Ga", 0.0, 0.8333, 0.167], ["Ga", 1.0, 0.3333, 0.167], ["N", 0.0, 0.5, 0.1807], ["N", 0.1667, 0.8333, 0.1807], ["N", 0.0, 0.0, 0.1807], ["N", 0.1667, 0.3333, 0.1807], ["N", 0.3333, 0.6667, 0.1807], ["N", 0.3333, 0.1667, 0.1807], ["N", 0.5, 0.5, 0.1807], ["N", 0.6667, 0.8333, 0.1807], ["N", 0.5, 0.0, 0.1807], ["N", 0.6667, 0.3333, 0.1807], ["N", 0.8333, 0.6667, 0.1807], ["N", 0.8333, 0.1667, 0.1807], ["Ga", 0.0, 0.5, 0.2227], ["Ga", 0.1667, 0.8333, 0.2227], ["Ga", 0.0, 0.0, 0.2227], ["Ga", 0.1667, 0.3333, 0.2227], ["Ga", 0.3333, 0.6667, 0.2227], ["Ga", 0.3333, 0.1667, 0.2227], ["Ga", 0.5, 0.5, 0.2227], ["Ga", 0.6667, 0.8333, 0.2227], ["Ga", 0.5, 0.0, 0.2227], ["Ga", 0.6667, 0.3333, 0.2227], ["Ga", 0.8333, 0.6667, 0.2227], ["Ga", 0.8333, 0.1667, 0.2227], ["N", 0.1667, 0.6667, 0.2364], ["N", 0.3333, 1.0, 0.2364], ["N", 0.1667, 0.1667, 0.2364], ["N", 0.3333, 0.5, 0.2364], ["N", 0.5, 0.8333, 0.2364], ["N", 0.5, 0.3333, 0.2364], ["N", 0.6667, 0.6667, 0.2364], ["N", 0.8333, 1.0, 0.2364], ["N", 0.6667, 0.1667, 0.2364], ["N", 0.8333, 0.5, 0.2364], ["N", 0.0, 0.8333, 0.2364], ["N", 1.0, 0.3333, 0.2364], ["H", 0.3333, 1.0, 0.2582], ["H", 0.1667, 0.1667, 0.2582], ["H", 0.3333, 0.5, 0.2582], ["H", 0.5, 0.8333, 0.2582], ["H", 0.6667, 0.6667, 0.2582], ["H", 0.6667, 0.1667, 0.2582], ["H", 0.8333, 0.5, 0.2582], ["H", 0.0, 0.8333, 0.2582], ["H", 1.0, 0.3333, 0.2582], ["O", 0.5911, 0.7685, 0.9067], ["O", 0.5249, 0.0295, 0.9607], ["O", 0.4818, 0.9938, 0.6434], ["Ti", 0.4368, 0.8261, 0.8305], ["Er", 0.3702, 0.0532, 0.8667], ["Ti", 0.1016, 0.9423, 0.8182], ["O", 0.2998, 0.0059, 0.822], ["O", 0.1125, 0.0408, 0.7151], ["Ti", 0.0319, 0.6386, 0.7221], ["O", 0.9252, 0.771, 0.6843], ["O", 0.1866, 0.8034, 0.7242], ["O", 0.0739, 0.0886, 0.8137], ["Er", 0.4218, 0.7878, 0.7371], ["Er", 0.4601, 0.3902, 0.7265], ["O", 0.9687, 0.6202, 0.8686], ["O", 0.8642, 0.796, 0.8967], ["O", 0.9477, 0.4962, 0.6374], ["Ti", 0.746, 0.5017, 0.7569], ["O", 0.8143, 0.2998, 0.9135], ["O", 0.3089, 0.0658, 0.9124], ["O", 0.6553, 0.936, 0.7992], ["O", 0.3642, 0.6991, 0.9582], ["O", 0.598, 0.4549, 0.9077], ["O", 0.0168, 0.3203, 0.8723], ["Er", 0.7612, 0.1686, 0.8726], ["O", 0.5905, 0.5832, 0.6942], ["O", 0.0583, 0.5325, 0.9588], ["Er", 0.0341, 0.3501, 0.9256], ["Er", 0.7728, 0.7623, 0.723], ["Er", 0.6122, 0.1574, 0.7383], ["O", 0.3437, 0.0267, 0.6892], ["O", 0.9964, 0.9994, 0.6411], ["O", 0.6405, 0.1676, 0.688], ["Ti", 0.6497, 0.478, 0.9448], ["O", 0.1821, 0.5592, 0.9087], ["O", 0.377, 0.8602, 0.9186], ["Er", 0.8539, 0.5649, 0.8281], ["Ti", 0.4837, 0.1639, 0.6618], ["Er", 0.8461, 0.3297, 0.6703], ["O", 0.992, 0.2905, 0.6984], ["O", 0.5017, 0.4652, 0.9624], ["O", 0.3426, 0.1311, 0.9652], ["Ti", 0.5261, 0.8364, 0.9331], ["Ti", 0.256, 0.0095, 0.7228], ["Er", 0.2036, 0.1695, 0.9385], ["O", 0.1081, 0.3146, 0.7605], ["O", 0.3674, 0.8277, 0.7913], ["O", 0.2712, 0.5777, 0.7227], ["O", 0.8247, 0.9999, 0.8681], ["O", 0.1628, 0.9495, 0.7768], ["O", 0.1897, 0.3435, 0.6447], ["O", 0.2144, 0.8417, 0.9635], ["O", 0.6846, 0.8355, 0.6409], ["Ti", 0.8486, 0.849, 0.6579], ["Ti", 0.6269, 0.4776, 0.6666], ["O", 0.8916, 0.6614, 0.7393], ["O", 0.0093, 0.0008, 0.9589], ["Ti", 0.5484, 0.3792, 0.8718], ["O", 0.557, 0.0134, 0.843], ["O", 0.3626, 0.2626, 0.8668], ["O", 0.0702, 0.6132, 0.6851], ["O", 0.3139, 0.6621, 0.6407], ["Ti", 0.9526, 0.6475, 0.6589], ["Ti", 0.7247, 0.9573, 0.7613], ["O", 0.4023, 0.982, 0.7446], ["Er", 0.8427, 0.9461, 0.9257], ["Ti", 0.6656, 0.1038, 0.8069], ["Ti", 0.3494, 0.9883, 0.9426], ["Er", 0.3715, 0.547, 0.6701], ["O", 0.0352, 0.5223, 0.8197], ["O", 0.6689, 0.3252, 0.9601], ["O", 0.3369, 0.18, 0.7447], ["O", 0.0078, 0.4845, 0.7422], ["O", 0.1047, 0.7633, 0.9151], ["Ti", 0.3496, 0.9814, 0.7847], ["Ti", 0.1286, 0.4018, 0.7257], ["O", 0.256, 0.354, 0.7044], ["O", 0.5085, 0.5047, 0.6405], ["O", 0.6694, 0.8626, 0.9603], ["O", 0.2921, 0.783, 0.8534], ["Er", 0.9555, 0.3701, 0.7869], ["O", 0.1154, 0.9531, 0.8626], ["O", 0.0369, 0.145, 0.9101], ["O", 0.8161, 0.2342, 0.8258], ["O", 0.4947, 0.712, 0.8415], ["O", 0.6067, 0.7754, 0.7506], ["O", 0.9374, 0.7812, 0.8198], ["O", 0.346, 0.1504, 0.6394], ["O", 0.8064, 0.6637, 0.638], ["Er", 0.0488, 0.1407, 0.8628], ["O", 0.6164, 0.5482, 0.7577], ["O", 0.1705, 0.3278, 0.9587], ["O", 0.66, 0.5413, 0.8502], ["O", 0.1144, 0.7893, 0.6393], ["O", 0.4504, 0.7885, 0.6898], ["Er", 0.2857, 0.811, 0.6685], ["O", 0.6381, 0.3206, 0.6408], ["Ti", 0.1954, 0.681, 0.9361], ["Er", 0.1039, 0.1089, 0.7623], ["Er", 0.649, 0.9752, 0.6751], ["O", 0.8833, 0.9552, 0.7538], ["O", 0.8214, 0.1551, 0.6437], ["Er", 0.0889, 0.1776, 0.6768], ["O", 0.4931, 0.3174, 0.6844], ["O", 0.6702, 0.0317, 0.9167], ["O", 0.8182, 0.9302, 0.6891], ["O", 0.8531, 0.1902, 0.9611], ["O", 0.6473, 0.9889, 0.7271], ["O", 0.5962, 0.2442, 0.8697], ["O", 0.7928, 0.4388, 0.7884], ["Er", 0.6837, 0.7596, 0.8647], ["Er", 0.1277, 0.5588, 0.8615], ["O", 0.533, 0.134, 0.7885], ["Ti", 0.7095, 0.1833, 0.9416], ["Ti", 0.0159, 0.7859, 0.8861], ["O", 0.6555, 0.3662, 0.7317], ["O", 0.7955, 0.4999, 0.6811], ["O", 0.7968, 0.6342, 0.9594], ["O", 0.7739, 0.1612, 0.7698]]}, "structure_after_r2scan": {"lattice_angstrom": [[9.567, 5.524, 0.0], [-9.567, 5.524, 0.0], [0.0, 0.0, 46.659]], "sites_fractional": [["Ga", 0.9924, 0.4977, 0.6008], ["Ga", 0.1571, 0.8283, 0.5998], ["Ga", 0.9978, 0.0015, 0.6004], ["Ga", 0.1656, 0.3343, 0.6046], ["Ga", 0.3261, 0.6627, 0.6017], ["Ga", 0.3294, 0.1637, 0.6003], ["Ga", 0.4959, 0.4973, 0.601], ["Ga", 0.6622, 0.8317, 0.6021], ["Ga", 0.4936, 0.9968, 0.6031], ["Ga", 0.6593, 0.3305, 0.602], ["Ga", 0.8239, 0.6641, 0.5987], ["Ga", 0.8294, 0.1634, 0.6049], ["N", 0.1601, 0.6626, 0.5871], ["N", 0.3274, 0.9941, 0.5876], ["N", 0.1641, 0.168, 0.5883], ["N", 0.3292, 0.4977, 0.5882], ["N", 0.4955, 0.8318, 0.5888], ["N", 0.4957, 0.3314, 0.5871], ["N", 0.6589, 0.6659, 0.5868], ["N", 0.8293, 0.9998, 0.5882], ["N", 0.6626, 0.1637, 0.5893], ["N", 0.8245, 0.4968, 0.5869], ["N", 0.9931, 0.8327, 0.5869], ["N", 0.9963, 0.3305, 0.5896], ["Ga", 0.166, 0.6658, 0.5456], ["Ga", 0.3333, 0.9992, 0.5458], ["Ga", 0.1666, 0.1678, 0.5461], ["Ga", 0.3324, 0.4993, 0.5463], ["Ga", 0.4995, 0.8334, 0.5464], ["Ga", 0.5001, 0.3335, 0.5456], ["Ga", 0.6651, 0.6668, 0.5454], ["Ga", 0.8325, 0.0005, 0.5463], ["Ga", 0.6666, 0.1661, 0.5468], ["Ga", 0.8319, 0.499, 0.5454], ["Ga", 0.9994, 0.8337, 0.5452], ["Ga", 0.9996, 0.3323, 0.547], ["N", 0.0, 0.5, 0.532], ["N", 0.1667, 0.8333, 0.532], ["N", 0.0, 0.0, 0.532], ["N", 0.1667, 0.3333, 0.532], ["N", 0.3333, 0.6667, 0.532], ["N", 0.3333, 0.1667, 0.532], ["N", 0.5, 0.5, 0.532], ["N", 0.6667, 0.8333, 0.532], ["N", 0.5, 0.0, 0.532], ["N", 0.6667, 0.3333, 0.532], ["N", 0.8333, 0.6667, 0.532], ["N", 0.8333, 0.1667, 0.532], ["Ga", 0.0, 0.5, 0.49], ["Ga", 0.1667, 0.8333, 0.49], ["Ga", 0.0, 0.0, 0.49], ["Ga", 0.1667, 0.3333, 0.49], ["Ga", 0.3333, 0.6667, 0.49], ["Ga", 0.3333, 0.1667, 0.49], ["Ga", 0.5, 0.5, 0.49], ["Ga", 0.6667, 0.8333, 0.49], ["Ga", 0.5, 0.0, 0.49], ["Ga", 0.6667, 0.3333, 0.49], ["Ga", 0.8333, 0.6667, 0.49], ["Ga", 0.8333, 0.1667, 0.49], ["N", 0.1667, 0.6667, 0.4763], ["N", 0.3333, 1.0, 0.4763], ["N", 0.1667, 0.1667, 0.4763], ["N", 0.3333, 0.5, 0.4763], ["N", 0.5, 0.8333, 0.4763], ["N", 0.5, 0.3333, 0.4763], ["N", 0.6667, 0.6667, 0.4763], ["N", 0.8333, 1.0, 0.4763], ["N", 0.6667, 0.1667, 0.4763], ["N", 0.8333, 0.5, 0.4763], ["N", 0.0, 0.8333, 0.4763], ["N", 1.0, 0.3333, 0.4763], ["Ga", 0.1667, 0.6667, 0.4343], ["Ga", 0.3333, 1.0, 0.4343], ["Ga", 0.1667, 0.1667, 0.4343], ["Ga", 0.3333, 0.5, 0.4343], ["Ga", 0.5, 0.8333, 0.4343], ["Ga", 0.5, 0.3333, 0.4343], ["Ga", 0.6667, 0.6667, 0.4343], ["Ga", 0.8333, 1.0, 0.4343], ["Ga", 0.6667, 0.1667, 0.4343], ["Ga", 0.8333, 0.5, 0.4343], ["Ga", 0.0, 0.8333, 0.4343], ["Ga", 1.0, 0.3333, 0.4343], ["N", 0.0, 0.5, 0.4206], ["N", 0.1667, 0.8333, 0.4206], ["N", 0.0, 0.0, 0.4206], ["N", 0.1667, 0.3333, 0.4206], ["N", 0.3333, 0.6667, 0.4206], ["N", 0.3333, 0.1667, 0.4206], ["N", 0.5, 0.5, 0.4206], ["N", 0.6667, 0.8333, 0.4206], ["N", 0.5, 0.0, 0.4206], ["N", 0.6667, 0.3333, 0.4206], ["N", 0.8333, 0.6667, 0.4206], ["N", 0.8333, 0.1667, 0.4206], ["Ga", 0.0, 0.5, 0.3787], ["Ga", 0.1667, 0.8333, 0.3787], ["Ga", 0.0, 0.0, 0.3787], ["Ga", 0.1667, 0.3333, 0.3787], ["Ga", 0.3333, 0.6667, 0.3787], ["Ga", 0.3333, 0.1667, 0.3787], ["Ga", 0.5, 0.5, 0.3787], ["Ga", 0.6667, 0.8333, 0.3787], ["Ga", 0.5, 0.0, 0.3787], ["Ga", 0.6667, 0.3333, 0.3787], ["Ga", 0.8333, 0.6667, 0.3787], ["Ga", 0.8333, 0.1667, 0.3787], ["N", 0.1667, 0.6667, 0.365], ["N", 0.3333, 1.0, 0.365], ["N", 0.1667, 0.1667, 0.365], ["N", 0.3333, 0.5, 0.365], ["N", 0.5, 0.8333, 0.365], ["N", 0.5, 0.3333, 0.365], ["N", 0.6667, 0.6667, 0.365], ["N", 0.8333, 1.0, 0.365], ["N", 0.6667, 0.1667, 0.365], ["N", 0.8333, 0.5, 0.365], ["N", 0.0, 0.8333, 0.365], ["N", 1.0, 0.3333, 0.365], ["H", 0.3333, 1.0, 0.3431], ["H", 0.1667, 0.1667, 0.3431], ["H", 0.3333, 0.5, 0.3431], ["H", 0.5, 0.8333, 0.3431], ["H", 0.6667, 0.6667, 0.3431], ["H", 0.6667, 0.1667, 0.3431], ["H", 0.8333, 0.5, 0.3431], ["H", 0.0, 0.8333, 0.3431], ["H", 1.0, 0.3333, 0.3431], ["Ga", 0.0106, 0.5055, 0.9978], ["Ga", 0.1736, 0.8347, 0.0017], ["Ga", 0.0037, 0.9993, 0.998], ["Ga", 0.1719, 0.3356, 0.9976], ["Ga", 0.3406, 0.671, 0.9975], ["Ga", 0.3396, 0.1651, 0.0027], ["Ga", 0.5026, 0.4995, 0.0008], ["Ga", 0.6703, 0.8374, 0.9989], ["Ga", 0.5053, 0.0033, 0.0008], ["Ga", 0.6709, 0.3331, 0.0009], ["Ga", 0.834, 0.6655, 0.9982], ["Ga", 0.8425, 0.1701, 0.001], ["N", 0.1739, 0.6675, 0.0137], ["N", 0.3395, 0.9992, 0.0158], ["N", 0.17, 0.1675, 0.013], ["N", 0.3364, 0.5027, 0.0124], ["N", 0.5042, 0.836, 0.0132], ["N", 0.5057, 0.3337, 0.0149], ["N", 0.6698, 0.6702, 0.0131], ["N", 0.839, 0.0016, 0.0131], ["N", 0.6736, 0.1683, 0.0139], ["N", 0.8406, 0.5013, 0.0125], ["N", 0.0023, 0.8319, 0.0124], ["N", 0.0075, 0.3381, 0.0129], ["Ga", 0.1678, 0.6661, 0.0553], ["Ga", 0.3342, 0.9996, 0.0567], ["Ga", 0.1663, 0.167, 0.055], ["Ga", 0.3331, 0.5005, 0.0548], ["Ga", 0.5, 0.8331, 0.0552], ["Ga", 0.5009, 0.3336, 0.0562], ["Ga", 0.6674, 0.6676, 0.0551], ["Ga", 0.834, 0.9998, 0.0552], ["Ga", 0.6674, 0.1668, 0.0558], ["Ga", 0.8352, 0.5008, 0.0549], ["Ga", 0.9997, 0.8331, 0.0549], ["Ga", 0.0017, 0.3349, 0.055], ["N", 0.0, 0.5, 0.0694], ["N", 0.1667, 0.8333, 0.0694], ["N", 0.0, 0.0, 0.0694], ["N", 0.1667, 0.3333, 0.0694], ["N", 0.3333, 0.6667, 0.0694], ["N", 0.3333, 0.1667, 0.0694], ["N", 0.5, 0.5, 0.0694], ["N", 0.6667, 0.8333, 0.0694], ["N", 0.5, 0.0, 0.0694], ["N", 0.6667, 0.3333, 0.0694], ["N", 0.8333, 0.6667, 0.0694], ["N", 0.8333, 0.1667, 0.0694], ["Ga", 0.0, 0.5, 0.1113], ["Ga", 0.1667, 0.8333, 0.1113], ["Ga", 0.0, 0.0, 0.1113], ["Ga", 0.1667, 0.3333, 0.1113], ["Ga", 0.3333, 0.6667, 0.1113], ["Ga", 0.3333, 0.1667, 0.1113], ["Ga", 0.5, 0.5, 0.1113], ["Ga", 0.6667, 0.8333, 0.1113], ["Ga", 0.5, 0.0, 0.1113], ["Ga", 0.6667, 0.3333, 0.1113], ["Ga", 0.8333, 0.6667, 0.1113], ["Ga", 0.8333, 0.1667, 0.1113], ["N", 0.1667, 0.6667, 0.125], ["N", 0.3333, 1.0, 0.125], ["N", 0.1667, 0.1667, 0.125], ["N", 0.3333, 0.5, 0.125], ["N", 0.5, 0.8333, 0.125], ["N", 0.5, 0.3333, 0.125], ["N", 0.6667, 0.6667, 0.125], ["N", 0.8333, 1.0, 0.125], ["N", 0.6667, 0.1667, 0.125], ["N", 0.8333, 0.5, 0.125], ["N", 0.0, 0.8333, 0.125], ["N", 1.0, 0.3333, 0.125], ["Ga", 0.1667, 0.6667, 0.167], ["Ga", 0.3333, 1.0, 0.167], ["Ga", 0.1667, 0.1667, 0.167], ["Ga", 0.3333, 0.5, 0.167], ["Ga", 0.5, 0.8333, 0.167], ["Ga", 0.5, 0.3333, 0.167], ["Ga", 0.6667, 0.6667, 0.167], ["Ga", 0.8333, 1.0, 0.167], ["Ga", 0.6667, 0.1667, 0.167], ["Ga", 0.8333, 0.5, 0.167], ["Ga", 0.0, 0.8333, 0.167], ["Ga", 1.0, 0.3333, 0.167], ["N", 0.0, 0.5, 0.1807], ["N", 0.1667, 0.8333, 0.1807], ["N", 0.0, 0.0, 0.1807], ["N", 0.1667, 0.3333, 0.1807], ["N", 0.3333, 0.6667, 0.1807], ["N", 0.3333, 0.1667, 0.1807], ["N", 0.5, 0.5, 0.1807], ["N", 0.6667, 0.8333, 0.1807], ["N", 0.5, 0.0, 0.1807], ["N", 0.6667, 0.3333, 0.1807], ["N", 0.8333, 0.6667, 0.1807], ["N", 0.8333, 0.1667, 0.1807], ["Ga", 0.0, 0.5, 0.2227], ["Ga", 0.1667, 0.8333, 0.2227], ["Ga", 0.0, 0.0, 0.2227], ["Ga", 0.1667, 0.3333, 0.2227], ["Ga", 0.3333, 0.6667, 0.2227], ["Ga", 0.3333, 0.1667, 0.2227], ["Ga", 0.5, 0.5, 0.2227], ["Ga", 0.6667, 0.8333, 0.2227], ["Ga", 0.5, 0.0, 0.2227], ["Ga", 0.6667, 0.3333, 0.2227], ["Ga", 0.8333, 0.6667, 0.2227], ["Ga", 0.8333, 0.1667, 0.2227], ["N", 0.1667, 0.6667, 0.2364], ["N", 0.3333, 1.0, 0.2364], ["N", 0.1667, 0.1667, 0.2364], ["N", 0.3333, 0.5, 0.2364], ["N", 0.5, 0.8333, 0.2364], ["N", 0.5, 0.3333, 0.2364], ["N", 0.6667, 0.6667, 0.2364], ["N", 0.8333, 1.0, 0.2364], ["N", 0.6667, 0.1667, 0.2364], ["N", 0.8333, 0.5, 0.2364], ["N", 0.0, 0.8333, 0.2364], ["N", 1.0, 0.3333, 0.2364], ["H", 0.3333, 1.0, 0.2582], ["H", 0.1667, 0.1667, 0.2582], ["H", 0.3333, 0.5, 0.2582], ["H", 0.5, 0.8333, 0.2582], ["H", 0.6667, 0.6667, 0.2582], ["H", 0.6667, 0.1667, 0.2582], ["H", 0.8333, 0.5, 0.2582], ["H", 0.0, 0.8333, 0.2582], ["H", 1.0, 0.3333, 0.2582], ["O", 0.5955, 0.7727, 0.9058], ["O", 0.5217, 0.0292, 0.9601], ["O", 0.4801, 0.9906, 0.6437], ["Ti", 0.4356, 0.8155, 0.8301], ["Er", 0.3682, 0.0687, 0.8657], ["Ti", 0.0973, 0.9484, 0.8195], ["O", 0.2798, 0.968, 0.824], ["O", 0.0866, 0.0358, 0.7193], ["Ti", 0.9708, 0.6263, 0.7203], ["O", 0.922, 0.7811, 0.6848], ["O", 0.0933, 0.7985, 0.7313], ["O", 0.0895, 0.1083, 0.8158], ["Er", 0.444, 0.7787, 0.7365], ["Er", 0.4283, 0.3758, 0.7245], ["O", 0.966, 0.6298, 0.8676], ["O", 0.8685, 0.8058, 0.8981], ["O", 0.9493, 0.4993, 0.6391], ["Ti", 0.6835, 0.4965, 0.76], ["O", 0.8129, 0.2972, 0.9126], ["O", 0.3072, 0.0664, 0.9114], ["O", 0.6493, 0.9457, 0.7961], ["O", 0.3614, 0.6959, 0.9575], ["O", 0.5984, 0.4569, 0.9077], ["O", 0.9992, 0.3108, 0.8706], ["Er", 0.756, 0.1673, 0.8711], ["O", 0.5536, 0.5588, 0.6936], ["O", 0.0569, 0.5277, 0.9585], ["Er", 0.0289, 0.3469, 0.9262], ["Er", 0.8703, 0.852, 0.7259], ["Er", 0.5676, 0.144, 0.7381], ["O", 0.3228, 0.011, 0.6896], ["O", 0.9927, 0.0008, 0.641], ["O", 0.6259, 0.1622, 0.6886], ["Ti", 0.6503, 0.4782, 0.9449], ["O", 0.1665, 0.5508, 0.9076], ["O", 0.3741, 0.8564, 0.9184], ["Er", 0.8513, 0.5808, 0.8272], ["Ti", 0.4713, 0.1574, 0.6631], ["Er", 0.8236, 0.327, 0.6701], ["O", 0.9783, 0.3081, 0.697], ["O", 0.5031, 0.4664, 0.9624], ["O", 0.3341, 0.1276, 0.9645], ["Ti", 0.5258, 0.8364, 0.9322], ["Ti", 0.2273, 0.9912, 0.7233], ["Er", 0.192, 0.1608, 0.9383], ["O", 0.0926, 0.3251, 0.7601], ["O", 0.3606, 0.8078, 0.7914], ["O", 0.2756, 0.5772, 0.7229], ["O", 0.82, 0.0013, 0.8677], ["O", 0.1513, 0.9552, 0.7794], ["O", 0.1804, 0.3406, 0.6442], ["O", 0.2124, 0.8396, 0.9631], ["O", 0.6811, 0.8394, 0.642], ["Ti", 0.8457, 0.8547, 0.6583], ["Ti", 0.6197, 0.4802, 0.6687], ["O", 0.826, 0.6443, 0.7395], ["O", 0.0029, 0.9997, 0.9585], ["Ti", 0.5543, 0.3841, 0.8718], ["O", 0.543, 0.01, 0.842], ["O", 0.37, 0.2672, 0.8648], ["O", 0.0819, 0.651, 0.6868], ["O", 0.3118, 0.6566, 0.6409], ["Ti", 0.961, 0.6549, 0.6587], ["Ti", 0.7315, 0.9825, 0.7604], ["O", 0.3625, 0.9398, 0.7435], ["Er", 0.8379, 0.9504, 0.9253], ["Ti", 0.6447, 0.1035, 0.806], ["Ti", 0.3452, 0.9862, 0.9417], ["Er", 0.3549, 0.5279, 0.6692], ["O", 0.0104, 0.5186, 0.8187], ["O", 0.6683, 0.3246, 0.9601], ["O", 0.3261, 0.1653, 0.743], ["O", 0.9917, 0.4938, 0.7402], ["O", 0.1063, 0.765, 0.9146], ["Ti", 0.3251, 0.9502, 0.7849], ["Ti", 0.1154, 0.4125, 0.7256], ["O", 0.2284, 0.3416, 0.7032], ["O", 0.5029, 0.4991, 0.6407], ["O", 0.6691, 0.8631, 0.9597], ["O", 0.2889, 0.7355, 0.8526], ["Er", 0.9243, 0.3791, 0.7839], ["O", 0.1171, 0.9647, 0.8641], ["O", 0.0317, 0.1479, 0.91], ["O", 0.7954, 0.235, 0.8242], ["O", 0.5282, 0.7296, 0.8379], ["O", 0.6587, 0.8034, 0.7462], ["O", 0.9246, 0.7968, 0.8229], ["O", 0.3446, 0.1494, 0.6388], ["O", 0.8098, 0.6703, 0.6388], ["Er", 0.0383, 0.139, 0.863], ["O", 0.5232, 0.4939, 0.7629], ["O", 0.1664, 0.322, 0.9582], ["O", 0.6642, 0.5465, 0.8509], ["O", 0.1186, 0.7928, 0.6388], ["O", 0.4509, 0.7911, 0.6903], ["Er", 0.2907, 0.809, 0.667], ["O", 0.639, 0.3194, 0.6421], ["Ti", 0.1934, 0.6771, 0.9352], ["Er", 0.1251, 0.1408, 0.7662], ["Er", 0.6443, 0.976, 0.6767], ["O", 0.9083, 0.0162, 0.7588], ["O", 0.8265, 0.1604, 0.645], ["Er", 0.0543, 0.1826, 0.6758], ["O", 0.4867, 0.3101, 0.6846], ["O", 0.6689, 0.0308, 0.9162], ["O", 0.833, 0.9599, 0.6886], ["O", 0.8514, 0.1911, 0.9605], ["O", 0.6305, 0.9937, 0.7275], ["O", 0.5962, 0.2446, 0.8701], ["O", 0.7688, 0.453, 0.7889], ["Er", 0.6937, 0.7647, 0.8649], ["Er", 0.1015, 0.5426, 0.8604], ["O", 0.4971, 0.1131, 0.7868], ["Ti", 0.7075, 0.1836, 0.9408], ["Ti", 0.0182, 0.7939, 0.8863], ["O", 0.6236, 0.3595, 0.7344], ["O", 0.8044, 0.5115, 0.6845], ["O", 0.7979, 0.6324, 0.9595], ["O", 0.7459, 0.1752, 0.768]]}, "definitions": "The barrier for holes is the channel's valence edge less the insulator's, and that for electrons is the insulator's conduction edge less the channel's. By our own rule, the glass's valence edge passes over one filled level for every 20 anions, which in oxides usually puts it 0.2 to 0.7 eV under the highest, and with nitrogen can put it further. Its conduction edge passes over up to as many empty levels that are spread over fewer than ten atoms.", "run_times": ["r²SCAN and HSE06 on the channel's crystal in our DFT code (4 atoms): 11 s on 16 vCPUs (Intel Xeon).", "melt, quench and vibrations of the glass with PET-MAD, 6 runs (99 atoms): 1,523 to 1,860 s each on 4 vCPUs (AMD EPYC).", "r²SCAN relaxation of the glass in our DFT code, 6 runs (99 atoms): 269 to 565 s each on 16 vCPUs (Intel Xeon).", "levels of the glass in our DFT code, once with HSE06 and twice with dielectric-dependent PBE0, 6 runs (99 atoms): 310 to 851 s each on 16 vCPUs (Intel Xeon).", "melt and quench of the insulator on the channel with PET-MAD, 10 runs (287 atoms): 720 to 1,606 s each on 16 vCPUs (AMD EPYC, Intel Xeon).", "r²SCAN relaxation of the stack in our DFT code, 10 runs (377 atoms): 509 to 1,516 s each on 16 vCPUs (AMD EPYC, Intel Xeon)."]}